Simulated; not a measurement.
{"material": "amorphous B₄₆N₄₆H₈ at 2.595 g/cm³", "nominal_atomic_percent": {"B": 46.0, "H": 8.0, "N": 46.0}, "how_its_cells_were_made": "Learned potentials (NEPs) cooled 6 melts of about 105 atoms (starting temperature 4000 K) at 8.8 to 140 K/ps, at the stated density. Of several coolings of each, the amorphous one of lowest energy was annealed by the learned potential PET-MAD. The amorphous ones were 6 from NEP89. VASP, in r²SCAN+rVV10 without spin, then relaxed each glass's atoms at 0 K. Springs hindered gas molecules from forming while it was hot. The density is an input. So fast a quench leaves far more dangling bonds than a real film has, and the composition may really crystallise or unmix.", "cell": "Number 2 of 6. One cell's values scatter about the glass's.", "atoms_in_the_cell": {"B": 48, "H": 8, "N": 48}, "structure": {"method": "A learned potential's quench, last relaxed in r²SCAN+rVV10 by our DFT code.", "cubic_cell_side_angstrom": 9.155, "positions_angstrom": {"B": [[8.49, 9.1, 2.54], [0.88, 1.76, 5.39], [8.89, 4.83, 7.99], [6.16, 3.08, 3.47], [1.68, 8.41, 8.47], [2.55, 4.07, 3.05], [8.77, 2.79, 3.33], [5.51, 5.8, 6.39], [2.4, 8.87, 4.96], [0.95, 2.73, 7.65], [6.86, 0.92, 6.24], [4.26, 5.6, 8.73], [8.84, 8.85, 5.23], [8.08, 6.31, 5.72], [7.35, 1.18, 0.46], [3.16, 5.21, 5.43], [5.04, 3.14, 1.2], [6.3, 8.36, 1.62], [3.54, 8.5, 7.11], [0.31, 2.55, 0.86], [6.36, 4.37, 8.41], [4.6, 0.45, 4.99], [5.99, 8.8, 8.14], [1.87, 0.34, 1.64], [2.1, 5.31, 7.66], [4.17, 3.3, 7.9], [6.72, 6.53, 8.56], [8.98, 3.83, 5.72], [3.94, 8.73, 0.25], [6.44, 6.13, 3.99], [4.77, 8.98, 2.72], [3.94, 2.02, 3.21], [5.34, 6.15, 1.72], [8.68, 5.31, 3.78], [8.33, 8.29, 7.27], [0.96, 7.33, 2.01], [2.62, 3.6, 0.38], [5.09, 3.55, 5.95], [7.29, 3.25, 1.35], [2.37, 6.5, 3.74], [1.85, 1.85, 2.49], [2.89, 5.75, 1.57], [1.56, 7.07, 6.12], [7.77, 6.46, 1.84], [6.7, 8.91, 4.12], [2.96, 1.46, 6.79], [0.29, 6.73, 9.08], [6.3, 1.93, 7.48]], "H": [[3.81, 1.72, 0.31], [3.15, 1.14, 7.91], [0.34, 4.81, 3.07], [8.9, 8.67, 0.15], [0.99, 0.33, 3.78], [2.97, 3.29, 6.14], [4.49, 5.46, 3.53], [6.96, 3.02, 5.29]], "N": [[3.75, 2.76, 6.51], [8.66, 5.09, 5.18], [4.01, 0.61, 3.65], [3.96, 2.72, 0.22], [1.53, 1.87, 6.66], [5.03, 2.74, 2.59], [3.22, 4.56, 8.34], [0.74, 8.75, 2.19], [2.23, 7.93, 7.28], [2.25, 6.79, 2.34], [6.04, 3.13, 4.88], [0.01, 2.73, 4.77], [4.14, 6.06, 0.9], [7.51, 0.13, 1.44], [0.87, 5.63, 8.39], [0.22, 8.16, 8.56], [2.68, 2.63, 3.36], [7.02, 7.84, 7.9], [1.37, 2.83, 9.09], [8.1, 8.96, 3.92], [9.06, 6.58, 1.3], [5.72, 3.34, 7.45], [9.14, 3.66, 7.14], [7.45, 3.17, 2.8], [2.16, 5.69, 6.35], [6.35, 1.03, 8.6], [5.45, 5.83, 7.94], [1.14, 0.44, 4.79], [4.54, 8.48, 8.11], [5.95, 8.34, 3.1], [6.57, 6.29, 5.49], [7.7, 6.18, 3.25], [2.24, 7.47, 4.77], [3.48, 0.22, 5.9], [2.49, 8.91, 0.43], [2.47, 4.4, 1.65], [8.19, 0.36, 6.39], [8.1, 2.47, 0.43], [4.51, 4.95, 5.79], [9.05, 7.39, 6.07], [0.54, 2.39, 2.29], [2.67, 5.1, 4.05], [5.34, 5.8, 3.11], [4.85, 8.88, 1.31], [6.15, 3.9, 0.71], [7.58, 5.25, 8.28], [6.53, 6.76, 1.07], [5.99, 0.32, 5.25]]}}, "density": {"method": "It's an input.", "g_per_cm3": 2.6}, "pressure": {"method": "The static pressure at that density, in r²SCAN+rVV10 by our DFT code.", "known_error": "It was within 1.5 GPa of VASP's in 19 films. It depends on the quench, and isn't a prediction of a deposited film's stress.", "gpa": 5.4}, "thermal_conductivity": {"method": "Calculated by the harmonic theory of Allen and Feldman, in r²SCAN+rVV10 without spin, by our plane-wave PAW DFT code. That relaxed the cell's atoms again at its volume, to 0.003 eV/Å, and found its force constants by perturbation theory, at 500 eV and the k-point (¼, ¼, ¼). They were interpolated to 4×4×4 wavevectors, with the long-ranged forces of the Born charges. A mode's diffusivity sums its couplings to the others by the heat flux, and we gave that sum's delta function a Gaussian's standard deviation of 2.4 meV, which is four spacings of the lower half of the modes. The modes have Bose–Einstein statistics, and the structure is frozen at every temperature. Anharmonicity, the long free paths of sound waves, any electrons' heat and a film's interfaces are left out.", "known_error": "It failed its check, and can read far too low. For 17 films of silicon nitride, silicon and carbon at room temperature, it gave a median 0.7 of the measured value, and 0.4 to 1.0 for eight in ten. It told them apart no better than one constant does. Hydrogenated silicon came out at a third of the measured value, and a bulk diamond-like carbon at under a tenth. Three carbon films read 0.8 to 1.5 at room temperature, and 0.4 to 0.9 at 100 K.", "cautions": ["Some of these results are doubtful; see the notes after them."], "at_300_k_w_per_m_k": 1.73, "along_x_y_and_z_at_300_k_w_per_m_k": [1.86, 1.21, 2.1], "by_temperature_w_per_m_k": {"100 K": 0.456, "150 K": 0.808, "200 K": 1.15, "250 K": 1.46, "300 K": 1.73, "400 K": 2.13, "500 K": 2.41, "600 K": 2.6}, "notes_on_the_results": {"cautions": ["In this cell, halving or doubling the Gaussian changes the value at 100 K by 24%."]}}, "dielectric_response": {"method": "Perturbation theory in r²SCAN+rVV10 by our DFT code, on a shifted 2×2×2 mesh, with the ions' part from the harmonic modes at Γ. One soft mode can dominate that part in a cell.", "known_error": "These weren't checked against measurements, and defect levels in a quenched cell's gap can inflate them. In 16 cells the electronic constant was a median 7% above that of a method in VASP, and the static one 11%.", "electronic_dielectric_constant": 4.49, "static_dielectric_constant": 8.03, "mean_born_charges_e": {"B": 2.1, "H": 0.25, "N": -2.15}}, "run_times": ["r²SCAN+rVV10 relaxation, perturbation theory with a field and Allen–Feldman sums in our DFT code (104 atoms): 384 s on 16 vCPUs (AMD EPYC)."]}